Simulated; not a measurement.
{"material": "Ag₃Sn on β-Ga₂O₃(001)", "family": "contacts to zinc oxide and gallium oxide", "design": {"semiconductor": "beta-Ga2O3", "face": "(001)", "contact": "Ag3Sn"}, "name": "Ag₃Sn on β-Ga₂O₃(001)", "semiconductor": "beta-Ga2O3", "semiconductor_face": "(001)", "contact": "Ag3Sn", "contact_structure": "relaxed from COD 9011118", "contact_space_group": "Pmmn", "spin": "none, so any magnetic order is left out", "terminating_element": null, "segregated_element": null, "method": "Periodic cells of alternating semiconductor and contact, each with two interfaces and its own orientation of the contact, which takes the strain. The learned potential PET-MAD chose each cell's endings and arrangement. The DFT code then relaxed all but the semiconductor's middle in r²SCAN (PAW, 480 eV). A barrier joins r²SCAN's Fermi level to the bulk's HSE06 band edges through the electrostatic potential in that middle. It and the interface energy are means of the cell's two interfaces. The interface energy is against the bulk semiconductor and the strained contact, whose strain energy is the learned potential's, at the chemical potentials given, which are in the middle of any range that is left free, and against the pure element for any added atoms. That with no reservoir has each cell at the potentials that favour it least, of those that the two crystals allow. A relaxation has settled once its forces are under 0.12 eV/Å and the next step promises under 0.03 eV, or once they are under 0.35 eV/Å and two steps have gained under 0.03 eV.", "check_against_measurements": {"summary": "This method failed its comparison with measurements on such contacts. Against published electron barriers of 28 contacts on ZnO and β-Ga₂O₃, it was 0.57 eV off (root mean square), and 0.28 eV too low on average. The difference between two contacts was 0.75 eV off, which is worse than the 0.25 eV of predicting none, as it makes barriers vary with the metal far more than measured ones do. Compounds and interface energies are unchecked. That comparison came before the search was made to favour stoichiometric faces, and a rerun of most of its cases was still worse than predicting none. The calculated gaps of ZnO and β-Ga₂O₃ are only 2.50 and 4.19 eV, against a measured 3.35 (as quoted in Allen's thesis, University of Canterbury, 2008) and 4.88 (as quoted by Mock et al., Physical Review B 96, 245205, 2017), so hole barriers are probably too low. So these values are this method's, and aren't known to be a real contact's.", "properties": {}}, "notes": ["every interface is clean and at 0 K; the search lets the outer 3 to 4 Å of each crystal mix, which for a reactive metal can take up most or all of the contact, as that may be only 11 Å thick", "the search is short and can miss the lowest arrangement, and the barriers have no image lowering or band bending", "the k-mesh is shifted to leave out the zone's centre, so states at a band's very edge aren't sampled; a negative barrier means that the Fermi level lies in the band, and its size is rough", "in choosing the cells, any more or less O than a stoichiometric face has was priced at whichever end of the semiconductor's range of chemical potentials favours it least"], "caution": "Some of these results are doubtful; see the notes after them.", "electron_barrier_eV": 1.19, "hole_barrier_eV": 3.0, "hse06_band_gap_eV": 4.19, "interface_energy_J_per_m2": 1.36, "interface_energy_with_no_reservoir_J_per_m2": 1.38, "values_are": "means over the cells", "cells_without_a_result": 0, "barrier_standard_error_eV": 0.16, "barrier_standard_error_is": "from the 0.27 eV by which such a contact's cells usually scatter", "chemical_potentials_against_the_elements_eV": {"Ga": -2.61, "O": -1.74, "Ag": -0.01, "Sn": -0.03}, "cells": [{"contact_face": "(011)", "contact_strains_percent": [2.4, -4.8], "area_angstrom2": 74.5, "formula": "Ag37Ga64O96Sn18", "electron_barrier_eV": 1.21, "hole_barrier_eV": 2.97, "interface_energy_J_per_m2": 1.33, "rough_electron_barriers_at_the_semiconductors_upper_and_lower_faces_from_the_field_in_its_middle_eV": [1.3, 1.12], "k_mesh": [4, 4, 1], "largest_force_eV_per_angstrom": 0.096, "relaxation_settled": true, "thickest_mixed_layer_angstrom": 0.0, "contact_atoms": 55, "contact_atoms_over_3.6_angstrom_from_the_semiconductors": 40, "structure_from_the_learned_potential": {"lattice_angstrom": [[4.557, 6.128, 0.0], [-7.596, 6.128, 0.0], [2.858, 0.859, 37.766]], "species": ["Ag", "Ag", "Ag", "Ag", "Ag", "Ag", "Ag", "Ag", "Sn", "Sn", "Sn", "Sn", "Ag", "Sn", "O", "O", "O", "O", "Ga", "Ga", "Ga", "Ga", "O", "O", "O", "O", "Ga", "Ga", "Ga", "Ga", "O", "O", "O", "O", "O", "O", "O", "O", "Ga", "Ga", "Ga", "Ga", "O", "O", "O", "O", "Ga", "Ga", "Ga", "Ga", "O", "O", "O", "O", "O", "O", "O", "O", "Ga", "Ga", "Ga", "Ga", "O", "O", "O", "O", "Ga", "Ga", "Ga", "Ga", "O", "O", "O", "O", "O", "O", "O", "O", "Ga", "Ga", "Ga", "Ga", "O", "O", "O", "O", "Ga", "Ga", "Ga", "Ga", "O", "O", "O", "O", "O", "O", "O", "O", "Ga", "Ga", "Ga", "Ga", "O", "O", "O", "O", "Ga", "Ga", "Ga", "Ga", "O", "O", "O", "O", "O", "O", "O", "O", "Ga", "Ga", "Ga", "Ga", "O", "O", "O", "O", "Ga", "Ga", "Ga", "Ga", "O", "O", "O", "O", "O", "O", "O", "O", "Ga", "Ga", "Ga", "Ga", "O", "O", "O", "O", "Ga", "Ga", "Ga", "Ga", "O", "O", "O", "O", "O", "O", "O", "O", "Ga", "Ga", "Ga", "Ga", "O", "O", "O", "O", "Ga", "Ga", "Ga", "Ga", "O", "O", "O", "O", "Sn", "Sn", "Sn", "Sn", "Ag", "Sn", "Ag", "Ag", "Ag", "Ag", "Ag", "Ag", "Ag", "Ag", "Ag", "Ag", "Ag", "Sn", "Sn", "Sn", "Sn", "Ag", "Ag", "Ag", "Ag", "Ag", "Ag", "Ag", "Ag", "Ag", "Ag", "Ag", "Ag", "Sn", "Sn", "Sn", "Sn", "Ag", "Ag", "Ag", "Ag"], "cartesian_positions_angstrom": [[2.827, 5.909, -15.363], [-0.995, 9.132, -15.385], [-0.972, 4.955, -14.607], [-4.809, 8.04, -14.525], [-3.852, 5.242, -14.426], [-0.049, 2.142, -14.296], [0.402, 7.274, -13.723], [-3.353, 10.036, -12.987], [-6.114, 6.232, -12.704], [-2.58, 7.191, -12.7], [3.009, 6.531, -12.614], [-2.388, 3.412, -12.633], [-0.641, 9.65, -12.614], [0.542, 4.852, -12.2], [-2.989, 6.359, -10.795], [0.013, 6.209, -10.671], [-6.06, 6.355, -10.674], [3.023, 6.266, -10.6], [-3.013, 9.56, -10.304], [1.489, 3.385, -10.152], [-0.02, 9.48, -10.152], [-1.577, 3.311, -10.065], [-4.553, 8.553, -10.003], [-0.024, 2.351, -9.886], [-1.55, 8.494, -9.834], [1.459, 8.454, -9.735], [-4.51, 6.631, -9.564], [-1.518, 6.572, -9.531], [0.013, 0.462, -9.457], [1.484, 6.561, -9.435], [-3.015, 10.818, -8.89], [-4.536, 4.724, -8.886], [-1.546, 4.689, -8.834], [1.515, 4.673, -8.79], [-3.048, 6.757, -8.149], [-6.064, 6.762, -8.124], [-0.024, 6.732, -8.089], [3.043, 6.737, -8.077], [-1.513, 10.983, -7.44], [-3.049, 4.86, -7.415], [3.041, 4.838, -7.408], [-0.006, 4.848, -7.382], [-4.555, 9.059, -7.149], [-0.007, 2.935, -7.117], [-1.508, 9.077, -7.124], [-3.038, 2.949, -7.084], [-3.029, 8.087, -6.815], [-6.075, 8.08, -6.794], [0.0, 8.084, -6.787], [-1.524, 1.949, -6.774], [-3.031, 11.324, -6.281], [-4.563, 5.218, -6.277], [1.521, 5.21, -6.259], [-1.531, 5.22, -6.266], [-0.0, 7.604, -5.028], [-1.518, 1.47, -5.02], [-3.038, 7.618, -5.045], [-6.077, 7.61, -5.033], [-3.038, 10.878, -4.484], [-4.557, 4.751, -4.484], [1.519, 4.751, -4.484], [-1.519, 4.751, -4.484], [0.0, 3.757, -4.196], [-4.557, 9.885, -4.196], [-3.038, 3.757, -4.196], [-1.519, 9.885, -4.196], [0.0, 1.848, -3.866], [-4.557, 7.976, -3.866], [1.519, 7.976, -3.866], [-1.519, 7.976, -3.866], [-3.038, 12.213, -3.178], [-4.557, 6.085, -3.178], [1.519, 6.085, -3.178], [-1.519, 6.085, -3.178], [0.0, 8.141, -2.462], [-1.519, 2.013, -2.462], [-3.038, 8.141, -2.462], [-6.076, 8.141, -2.462], [0.0, 6.251, -1.775], [3.038, 6.251, -1.775], [-3.038, 6.251, -1.775], [-6.076, 6.251, -1.775], [0.0, 4.341, -1.445], [3.038, 4.341, -1.445], [-3.038, 4.341, -1.445], [-1.519, 10.469, -1.445], [0.0, 9.476, -1.156], [-1.519, 3.348, -1.156], [-3.038, 9.476, -1.156], [1.519, 3.348, -1.156], [0.0, 0.476, -0.616], [-4.557, 6.604, -0.616], [1.519, 6.604, -0.616], [-1.519, 6.604, -0.616], [0.0, 9.008, 0.616], [-1.519, 2.88, 0.616], [-3.038, 9.008, 0.616], [1.519, 2.88, 0.616], [0.0, 0.008, 1.156], [-4.557, 6.136, 1.156], [1.519, 6.136, 1.156], [-1.519, 6.136, 1.156], [0.0, 5.143, 1.445], [3.038, 5.143, 1.445], [-3.038, 5.143, 1.445], [-6.076, 5.143, 1.445], [0.0, 3.233, 1.775], [-4.557, 9.361, 1.775], [-3.038, 3.233, 1.775], [-1.519, 9.361, 1.775], [0.0, 1.343, 2.462], [-4.557, 7.471, 2.462], [1.519, 7.471, 2.462], [-1.519, 7.471, 2.462], [0.0, 9.527, 3.178], [-1.519, 3.399, 3.178], [-3.038, 9.527, 3.178], [1.519, 3.399, 3.178], [0.0, 7.636, 3.866], [-1.519, 1.509, 3.866], [-3.038, 7.636, 3.866], [-6.076, 7.636, 3.866], [0.0, 5.727, 4.196], [3.038, 5.727, 4.196], [-3.038, 5.727, 4.196], [-6.076, 5.727, 4.196], [-4.557, 4.734, 4.484], [-1.519, 4.734, 4.484], [-3.038, 10.861, 4.484], [1.519, 4.734, 4.484], [-0.0, 1.87, 5.033], [-4.557, 8.0, 5.032], [1.521, 8.015, 5.023], [-1.52, 8.011, 5.026], [-4.556, 4.29, 6.271], [-1.51, 4.282, 6.274], [-3.046, 10.408, 6.276], [1.522, 4.256, 6.261], [-4.557, 7.517, 6.789], [1.521, 7.537, 6.783], [-1.513, 7.537, 6.788], [-0.006, 1.395, 6.796], [0.004, 6.544, 7.084], [3.03, 6.542, 7.114], [-3.03, 6.551, 7.119], [-6.081, 6.542, 7.128], [-3.028, 4.65, 7.412], [-1.526, 10.766, 7.416], [0.01, 4.638, 7.416], [3.028, 4.632, 7.419], [-3.024, 2.755, 8.084], [-1.522, 8.879, 8.09], [0.005, 2.725, 8.114], [-4.562, 8.834, 8.123], [1.509, 4.764, 8.808], [-4.541, 4.803, 8.832], [-3.076, 10.914, 8.871], [-1.502, 4.803, 8.875], [0.018, 9.039, 9.442], [-3.075, 9.017, 9.497], [-1.512, 2.907, 9.488], [1.509, 2.836, 9.495], [0.038, 7.14, 9.776], [3.056, 7.139, 9.886], [-3.002, 7.12, 9.906], [-6.075, 7.056, 9.923], [1.527, 6.108, 10.114], [-4.515, 6.096, 10.19], [-1.466, 6.121, 10.233], [-3.052, 12.204, 10.244], [-1.526, 9.4, 10.606], [-3.038, 3.218, 10.663], [0.006, 3.167, 10.705], [-4.604, 9.261, 10.719], [2.542, 4.612, 12.101], [-1.549, 8.99, 12.574], [1.418, 8.684, 12.618], [-0.188, 2.4, 12.605], [-0.628, 6.254, 12.67], [-4.365, 5.516, 12.828], [-2.693, 11.814, 12.928], [0.762, 4.393, 14.273], [-2.954, 7.42, 14.338], [-2.103, 4.602, 14.427], [-5.775, 7.665, 14.444], [-4.169, 10.024, 14.884], [2.418, 6.689, 14.922], [-1.39, 9.824, 15.296], [-0.411, 6.779, 15.493], [-0.537, 2.655, 16.164], [-4.299, 5.75, 16.23], [-7.277, 6.004, 16.392], [-3.392, 2.877, 16.413], [1.226, 4.879, 17.074], [-2.649, 7.982, 17.153], [-5.518, 8.205, 17.324], [-1.729, 5.067, 17.433], [2.778, 7.087, 18.193], [-1.018, 10.175, 18.253], [-3.901, 10.372, 18.477], [-0.088, 7.28, 18.46], [-0.11, 3.146, 19.084], [-3.948, 6.209, 19.122], [-6.817, 6.424, 19.371], [-3.02, 3.349, 19.374], [1.513, 5.343, 20.175], [-2.29, 8.41, 20.161], [-5.187, 8.621, 20.48], [-1.366, 5.568, 20.426], [-1.392, 1.414, 21.129], [-5.244, 4.424, 21.266], [-3.553, 10.787, 21.482], [0.289, 7.77, 21.4], [0.251, 3.635, 22.166], [-3.588, 6.659, 22.075]]}, "structure_relaxed_in_r2scan": {"lattice_angstrom": [[4.557, 6.128, 0.0], [-7.596, 6.128, 0.0], [2.949, 0.968, 37.739]], "species": ["Ag", "Ag", "Ag", "Ag", "Ag", "Ag", "Ag", "Ag", "Sn", "Sn", "Sn", "Sn", "Ag", "Sn", "O", "O", "O", "O", "Ga", "Ga", "Ga", "Ga", "O", "O", "O", "O", "Ga", "Ga", "Ga", "Ga", "O", "O", "O", "O", "O", "O", "O", "O", "Ga", "Ga", "Ga", "Ga", "O", "O", "O", "O", "Ga", "Ga", "Ga", "Ga", "O", "O", "O", "O", "O", "O", "O", "O", "Ga", "Ga", "Ga", "Ga", "O", "O", "O", "O", "Ga", "Ga", "Ga", "Ga", "O", "O", "O", "O", "O", "O", "O", "O", "Ga", "Ga", "Ga", "Ga", "O", "O", "O", "O", "Ga", "Ga", "Ga", "Ga", "O", "O", "O", "O", "O", "O", "O", "O", "Ga", "Ga", "Ga", "Ga", "O", "O", "O", "O", "Ga", "Ga", "Ga", "Ga", "O", "O", "O", "O", "O", "O", "O", "O", "Ga", "Ga", "Ga", "Ga", "O", "O", "O", "O", "Ga", "Ga", "Ga", "Ga", "O", "O", "O", "O", "O", "O", "O", "O", "Ga", "Ga", "Ga", "Ga", "O", "O", "O", "O", "Ga", "Ga", "Ga", "Ga", "O", "O", "O", "O", "O", "O", "O", "O", "Ga", "Ga", "Ga", "Ga", "O", "O", "O", "O", "Ga", "Ga", "Ga", "Ga", "O", "O", "O", "O", "Sn", "Sn", "Sn", "Sn", "Ag", "Sn", "Ag", "Ag", "Ag", "Ag", "Ag", "Ag", "Ag", "Ag", "Ag", "Ag", "Ag", "Sn", "Sn", "Sn", "Sn", "Ag", "Ag", "Ag", "Ag", "Ag", "Ag", "Ag", "Ag", "Ag", "Ag", "Ag", "Ag", "Sn", "Sn", "Sn", "Sn", "Ag", "Ag", "Ag", "Ag"], "cartesian_positions_angstrom": [[2.828, 5.803, -15.347], [-1.043, 9.087, -15.38], [-1.057, 4.871, -14.571], [-4.823, 7.998, -14.483], [-3.921, 5.19, -14.348], [-0.035, 2.135, -14.211], [0.236, 7.259, -13.643], [-3.537, 10.066, -12.936], [-6.197, 6.227, -12.698], [-2.593, 7.213, -12.751], [2.926, 6.564, -12.591], [-2.538, 3.386, -12.597], [-0.84, 9.632, -12.563], [0.521, 4.834, -12.199], [-2.972, 6.398, -10.81], [0.043, 6.222, -10.649], [-6.045, 6.364, -10.667], [3.036, 6.276, -10.571], [-3.0, 9.564, -10.288], [1.495, 3.4, -10.17], [0.029, 9.484, -10.148], [-1.548, 3.338, -10.106], [-4.543, 8.571, -9.96], [-0.007, 2.364, -9.816], [-1.516, 8.508, -9.841], [1.5, 8.465, -9.681], [-4.491, 6.646, -9.579], [-1.498, 6.585, -9.549], [0.028, 0.478, -9.453], [1.506, 6.571, -9.418], [-2.998, 10.828, -8.866], [-4.519, 4.738, -8.872], [-1.533, 4.704, -8.822], [1.527, 4.675, -8.764], [-3.035, 6.774, -8.149], [-6.055, 6.769, -8.108], [-0.012, 6.744, -8.072], [3.056, 6.74, -8.047], [-1.502, 10.999, -7.446], [-3.036, 4.876, -7.431], [3.046, 4.85, -7.409], [0.001, 4.862, -7.394], [-4.548, 9.073, -7.111], [-0.001, 2.955, -7.071], [-1.501, 9.091, -7.102], [-3.032, 2.971, -7.043], [-3.021, 8.097, -6.82], [-6.07, 8.093, -6.797], [0.008, 8.097, -6.789], [-1.52, 1.966, -6.775], [-3.022, 11.322, -6.268], [-4.552, 5.22, -6.267], [1.525, 5.216, -6.244], [-1.525, 5.227, -6.255], [-0.0, 7.621, -5.018], [-1.517, 1.486, -5.01], [-3.036, 7.632, -5.038], [-6.075, 7.624, -5.024], [-3.038, 10.878, -4.484], [-4.557, 4.751, -4.484], [1.519, 4.751, -4.484], [-1.519, 4.751, -4.484], [0.0, 3.757, -4.196], [-4.557, 9.885, -4.196], [-3.038, 3.757, -4.196], [-1.519, 9.885, -4.196], [0.0, 1.848, -3.866], [-4.557, 7.976, -3.866], [1.519, 7.976, -3.866], [-1.519, 7.976, -3.866], [-3.038, 12.213, -3.178], [-4.557, 6.085, -3.178], [1.519, 6.085, -3.178], [-1.519, 6.085, -3.178], [0.0, 8.141, -2.462], [-1.519, 2.013, -2.462], [-3.038, 8.141, -2.462], [-6.076, 8.141, -2.462], [0.0, 6.251, -1.775], [3.038, 6.251, -1.775], [-3.038, 6.251, -1.775], [-6.076, 6.251, -1.775], [0.0, 4.341, -1.445], [3.038, 4.341, -1.445], [-3.038, 4.341, -1.445], [-1.519, 10.469, -1.445], [0.0, 9.476, -1.156], [-1.519, 3.348, -1.156], [-3.038, 9.476, -1.156], [1.519, 3.348, -1.156], [0.0, 0.476, -0.616], [-4.557, 6.604, -0.616], [1.519, 6.604, -0.616], [-1.519, 6.604, -0.616], [0.0, 9.008, 0.616], [-1.519, 2.88, 0.616], [-3.038, 9.008, 0.616], [1.519, 2.88, 0.616], [0.0, 0.008, 1.156], [-4.557, 6.136, 1.156], [1.519, 6.136, 1.156], [-1.519, 6.136, 1.156], [0.0, 5.143, 1.445], [3.038, 5.143, 1.445], [-3.038, 5.143, 1.445], [-6.076, 5.143, 1.445], [0.0, 3.233, 1.775], [-4.557, 9.361, 1.775], [-3.038, 3.233, 1.775], [-1.519, 9.361, 1.775], [0.0, 1.343, 2.462], [-4.557, 7.471, 2.462], [1.519, 7.471, 2.462], [-1.519, 7.471, 2.462], [0.0, 9.527, 3.178], [-1.519, 3.399, 3.178], [-3.038, 9.527, 3.178], [1.519, 3.399, 3.178], [0.0, 7.636, 3.866], [-1.519, 1.509, 3.866], [-3.038, 7.636, 3.866], [-6.076, 7.636, 3.866], [0.0, 5.727, 4.196], [3.038, 5.727, 4.196], [-3.038, 5.727, 4.196], [-6.076, 5.727, 4.196], [-4.557, 4.734, 4.484], [-1.519, 4.734, 4.484], [-3.038, 10.861, 4.484], [1.519, 4.734, 4.484], [-0.002, 1.855, 5.024], [-4.56, 7.983, 5.022], [1.519, 7.994, 5.015], [-1.521, 7.993, 5.017], [-4.562, 4.281, 6.257], [-1.517, 4.272, 6.261], [-3.051, 10.397, 6.261], [1.511, 4.248, 6.247], [-4.566, 7.498, 6.791], [1.513, 7.521, 6.786], [-1.52, 7.516, 6.789], [-0.016, 1.38, 6.797], [-0.002, 6.526, 7.062], [3.022, 6.52, 7.083], [-3.038, 6.529, 7.079], [-6.092, 6.525, 7.097], [-3.037, 4.633, 7.424], [-1.53, 10.75, 7.422], [-0.002, 4.621, 7.428], [3.016, 4.608, 7.419], [-3.038, 2.74, 8.07], [-1.531, 8.86, 8.076], [-0.005, 2.706, 8.111], [-4.576, 8.821, 8.105], [1.496, 4.749, 8.788], [-4.561, 4.793, 8.814], [-3.086, 10.897, 8.835], [-1.51, 4.788, 8.849], [-0.004, 9.018, 9.437], [-3.088, 8.986, 9.48], [-1.531, 2.904, 9.493], [1.487, 2.815, 9.497], [0.028, 7.121, 9.781], [3.027, 7.131, 9.838], [-3.021, 7.098, 9.849], [-6.089, 7.034, 9.897], [1.511, 6.079, 10.136], [-4.523, 6.071, 10.217], [-1.486, 6.096, 10.266], [-3.078, 12.204, 10.204], [-1.554, 9.38, 10.591], [-3.068, 3.222, 10.638], [-0.016, 3.137, 10.719], [-4.619, 9.252, 10.695], [2.584, 4.602, 12.087], [-1.634, 9.157, 12.592], [1.355, 8.747, 12.611], [-0.279, 2.459, 12.663], [-0.635, 6.38, 12.692], [-4.388, 5.592, 12.86], [-2.717, 11.907, 12.894], [0.786, 4.457, 14.238], [-2.943, 7.473, 14.333], [-2.067, 4.639, 14.407], [-5.788, 7.686, 14.401], [-4.19, 10.034, 15.008], [2.452, 6.691, 15.002], [-1.375, 9.76, 15.395], [-0.395, 6.806, 15.521], [-0.476, 2.678, 16.172], [-4.258, 5.747, 16.247], [-7.23, 5.99, 16.433], [-3.321, 2.898, 16.427], [1.26, 4.872, 17.095], [-2.634, 7.938, 17.184], [-5.484, 8.195, 17.253], [-1.69, 5.064, 17.425], [2.832, 7.085, 18.235], [-0.974, 10.175, 18.259], [-3.885, 10.357, 18.53], [-0.023, 7.301, 18.457], [-0.035, 3.127, 19.11], [-3.922, 6.2, 19.15], [-6.77, 6.444, 19.402], [-2.955, 3.356, 19.41], [1.545, 5.351, 20.255], [-2.257, 8.435, 20.166], [-5.126, 8.663, 20.617], [-1.313, 5.614, 20.421], [-1.365, 1.448, 21.187], [-5.189, 4.424, 21.207], [-3.495, 10.835, 21.487], [0.316, 7.78, 21.407], [0.283, 3.638, 22.23], [-3.506, 6.676, 22.053]]}}, {"contact_face": "(011)", "contact_strains_percent": [2.4, -4.8], "area_angstrom2": 74.5, "formula": "Ag37Ga64O96Sn17", "electron_barrier_eV": 1.2, "hole_barrier_eV": 2.98, "interface_energy_J_per_m2": 1.37, "k_mesh": [4, 4, 1], "largest_force_eV_per_angstrom": 0.098, "relaxation_settled": true, "thickest_mixed_layer_angstrom": 0.0, "contact_atoms": 54, "contact_atoms_over_3.6_angstrom_from_the_semiconductors": 38, "structure_from_the_learned_potential": {"lattice_angstrom": [[4.557, 6.128, 0.0], [-7.596, 6.128, 0.0], [-0.024, 2.905, 37.493]], "species": ["Ag", "Ag", "Ag", "Ag", "Ag", "Ag", "Ag", "Ag", "Sn", "Sn", "Ag", "Sn", "Sn", "O", "O", "O", "O", "Ga", "Ga", "Ga", "Ga", "O", "O", "O", "O", "Ga", "Ga", "Ga", "Ga", "O", "O", "O", "O", "O", "O", "O", "O", "Ga", "Ga", "Ga", "Ga", "O", "O", "O", "O", "Ga", "Ga", "Ga", "Ga", "O", "O", "O", "O", "O", "O", "O", "O", "Ga", "Ga", "Ga", "Ga", "O", "O", "O", "O", "Ga", "Ga", "Ga", "Ga", "O", "O", "O", "O", "O", "O", "O", "O", "Ga", "Ga", "Ga", "Ga", "O", "O", "O", "O", "Ga", "Ga", "Ga", "Ga", "O", "O", "O", "O", "O", "O", "O", "O", "Ga", "Ga", "Ga", "Ga", "O", "O", "O", "O", "Ga", "Ga", "Ga", "Ga", "O", "O", "O", "O", "O", "O", "O", "O", "Ga", "Ga", "Ga", "Ga", "O", "O", "O", "O", "Ga", "Ga", "Ga", "Ga", "O", "O", "O", "O", "O", "O", "O", "O", "Ga", "Ga", "Ga", "Ga", "O", "O", "O", "O", "Ga", "Ga", "Ga", "Ga", "O", "O", "O", "O", "O", "O", "O", "O", "Ga", "Ga", "Ga", "Ga", "O", "O", "O", "O", "Ga", "Ga", "Ga", "Ga", "O", "O", "O", "O", "Sn", "Sn", "Sn", "Sn", "Ag", "Ag", "Sn", "Ag", "Ag", "Ag", "Ag", "Ag", "Ag", "Ag", "Ag", "Ag", "Ag", "Sn", "Sn", "Sn", "Sn", "Ag", "Ag", "Ag", "Ag", "Ag", "Ag", "Ag", "Ag", "Ag", "Ag", "Ag", "Ag", "Sn", "Sn", "Sn", "Sn", "Ag", "Ag", "Ag", "Ag"], "cartesian_positions_angstrom": [[-0.594, 4.794, -15.132], [-4.515, 7.95, -14.728], [3.148, 5.775, -14.296], [-0.687, 8.907, -14.277], [-2.468, 2.292, -14.09], [-6.0, 5.606, -13.956], [-2.33, 6.887, -13.307], [1.55, 3.728, -12.966], [-3.184, 9.698, -12.849], [0.482, 6.503, -12.766], [-1.174, 4.168, -12.56], [-3.829, 4.777, -12.125], [0.027, 1.038, -12.028], [-3.139, 6.29, -10.743], [0.07, 6.355, -10.735], [3.194, 6.333, -10.695], [-6.192, 6.297, -10.677], [1.53, 3.462, -10.353], [-3.057, 9.508, -10.186], [-1.54, 3.393, -10.212], [0.01, 9.459, -10.051], [0.023, 2.343, -10.02], [-1.53, 8.48, -9.925], [-4.604, 8.538, -9.876], [1.553, 8.473, -9.801], [-1.542, 6.572, -9.601], [-4.61, 6.642, -9.539], [1.578, 6.582, -9.54], [0.008, 0.412, -9.296], [1.542, 4.708, -8.926], [-1.519, 4.715, -8.881], [-4.59, 4.715, -8.793], [-3.034, 10.767, -8.79], [-3.044, 6.76, -8.148], [0.002, 6.74, -8.14], [-6.076, 6.753, -8.071], [3.04, 6.737, -8.066], [-0.009, 4.869, -7.458], [-3.049, 4.878, -7.42], [3.034, 4.814, -7.405], [-1.502, 10.951, -7.375], [-0.008, 2.943, -7.197], [-1.506, 9.045, -7.11], [-3.053, 2.958, -7.105], [-4.552, 9.054, -7.103], [0.008, 8.047, -6.8], [-3.031, 8.061, -6.802], [-6.085, 8.11, -6.783], [-1.53, 1.987, -6.786], [-3.037, 11.331, -6.264], [-4.552, 5.238, -6.251], [1.509, 5.176, -6.288], [-1.519, 5.205, -6.281], [0.005, 7.595, -5.03], [-1.517, 1.488, -5.034], [-3.037, 7.607, -5.032], [-6.086, 7.622, -5.029], [-3.038, 10.878, -4.484], [-4.557, 4.751, -4.484], [1.519, 4.751, -4.484], [-1.519, 4.751, -4.484], [0.0, 3.757, -4.196], [-4.557, 9.885, -4.196], [-3.038, 3.757, -4.196], [-1.519, 9.885, -4.196], [0.0, 1.848, -3.866], [-4.557, 7.976, -3.866], [1.519, 7.976, -3.866], [-1.519, 7.976, -3.866], [-3.038, 12.213, -3.178], [-4.557, 6.085, -3.178], [1.519, 6.085, -3.178], [-1.519, 6.085, -3.178], [0.0, 8.141, -2.462], [-1.519, 2.013, -2.462], [-3.038, 8.141, -2.462], [-6.076, 8.141, -2.462], [0.0, 6.251, -1.775], [3.038, 6.251, -1.775], [-3.038, 6.251, -1.775], [-6.076, 6.251, -1.775], [0.0, 4.341, -1.445], [3.038, 4.341, -1.445], [-3.038, 4.341, -1.445], [-1.519, 10.469, -1.445], [0.0, 9.476, -1.156], [-1.519, 3.348, -1.156], [-3.038, 9.476, -1.156], [1.519, 3.348, -1.156], [0.0, 0.476, -0.616], [-4.557, 6.604, -0.616], [1.519, 6.604, -0.616], [-1.519, 6.604, -0.616], [0.0, 9.008, 0.616], [-1.519, 2.88, 0.616], [-3.038, 9.008, 0.616], [1.519, 2.88, 0.616], [0.0, 0.008, 1.156], [-4.557, 6.136, 1.156], [1.519, 6.136, 1.156], [-1.519, 6.136, 1.156], [0.0, 5.143, 1.445], [3.038, 5.143, 1.445], [-3.038, 5.143, 1.445], [-6.076, 5.143, 1.445], [0.0, 3.233, 1.775], [-4.557, 9.361, 1.775], [-3.038, 3.233, 1.775], [-1.519, 9.361, 1.775], [0.0, 1.343, 2.462], [-4.557, 7.471, 2.462], [1.519, 7.471, 2.462], [-1.519, 7.471, 2.462], [0.0, 9.527, 3.178], [-1.519, 3.399, 3.178], [-3.038, 9.527, 3.178], [1.519, 3.399, 3.178], [0.0, 7.636, 3.866], [-1.519, 1.509, 3.866], [-3.038, 7.636, 3.866], [-6.076, 7.636, 3.866], [0.0, 5.727, 4.196], [3.038, 5.727, 4.196], [-3.038, 5.727, 4.196], [-6.076, 5.727, 4.196], [-4.557, 4.734, 4.484], [-1.519, 4.734, 4.484], [-3.038, 10.861, 4.484], [1.519, 4.734, 4.484], [0.002, 1.871, 5.03], [-4.557, 8.01, 5.028], [1.518, 8.001, 5.031], [-1.518, 8.013, 5.027], [-4.553, 4.275, 6.274], [-1.523, 4.253, 6.254], [-3.036, 10.415, 6.278], [1.515, 4.285, 6.275], [0.005, 1.384, 6.788], [-4.551, 7.53, 6.789], [1.514, 7.527, 6.792], [-1.515, 7.553, 6.792], [-3.028, 6.548, 7.1], [3.034, 6.543, 7.115], [-6.066, 6.538, 7.114], [-0.007, 6.549, 7.126], [-0.009, 4.632, 7.401], [-3.034, 4.634, 7.405], [3.035, 4.644, 7.42], [-1.51, 10.765, 7.428], [-4.571, 8.878, 8.092], [-0.003, 2.721, 8.098], [-1.508, 8.88, 8.114], [-3.044, 2.723, 8.119], [-1.506, 4.78, 8.781], [-4.535, 4.8, 8.868], [-3.048, 10.926, 8.867], [1.493, 4.784, 8.869], [-1.521, 2.843, 9.461], [1.513, 2.879, 9.469], [-3.043, 9.046, 9.474], [0.032, 9.053, 9.553], [-3.055, 7.161, 9.824], [-6.097, 7.096, 9.858], [3.028, 7.071, 9.871], [-0.014, 7.137, 9.931], [-1.54, 6.139, 10.06], [-4.555, 6.127, 10.203], [1.498, 6.096, 10.208], [-3.047, 12.197, 10.256], [-1.522, 9.359, 10.668], [-0.015, 3.155, 10.683], [-4.578, 9.323, 10.678], [-2.964, 3.205, 10.702], [-2.377, 4.689, 12.096], [0.127, 2.147, 12.474], [-4.474, 8.471, 12.558], [-1.678, 9.228, 12.701], [-4.871, 5.676, 12.738], [-3.236, 11.654, 12.85], [1.343, 5.903, 12.906], [0.907, 8.827, 13.639], [-0.527, 4.108, 14.302], [-1.083, 6.945, 14.373], [2.589, 4.077, 14.669], [-1.584, 1.348, 14.789], [-6.002, 4.904, 15.148], [-3.1, 5.065, 15.152], [1.159, 1.671, 15.46], [-2.89, 8.781, 16.182], [0.955, 5.866, 16.216], [3.903, 5.603, 16.688], [0.083, 8.72, 16.462], [-4.506, 6.587, 17.142], [-0.735, 3.469, 17.047], [2.183, 3.375, 17.531], [-1.622, 6.398, 17.303], [-1.542, 10.539, 18.272], [2.246, 7.522, 18.246], [0.617, 1.217, 18.675], [-3.186, 4.212, 18.467], [-3.232, 8.352, 19.145], [0.56, 5.282, 19.044], [3.489, 5.126, 19.521], [-0.352, 8.091, 19.347], [-4.818, 6.202, 20.27], [-0.966, 3.118, 20.282], [1.905, 2.996, 20.665], [-1.933, 5.921, 20.507], [-1.96, 10.059, 21.176], [1.864, 6.962, 21.184], [0.213, 0.685, 21.543], [-3.615, 3.685, 21.272], [-3.504, 7.808, 22.376], [0.194, 4.865, 22.426]]}, "structure_relaxed_in_r2scan": {"lattice_angstrom": [[4.557, 6.128, 0.0], [-7.596, 6.128, 0.0], [-0.072, 2.927, 37.51]], "species": ["Ag", "Ag", "Ag", "Ag", "Ag", "Ag", "Ag", "Ag", "Sn", "Sn", "Ag", "Sn", "Sn", "O", "O", "O", "O", "Ga", "Ga", "Ga", "Ga", "O", "O", "O", "O", "Ga", "Ga", "Ga", "Ga", "O", "O", "O", "O", "O", "O", "O", "O", "Ga", "Ga", "Ga", "Ga", "O", "O", "O", "O", "Ga", "Ga", "Ga", "Ga", "O", "O", "O", "O", "O", "O", "O", "O", "Ga", "Ga", "Ga", "Ga", "O", "O", "O", "O", "Ga", "Ga", "Ga", "Ga", "O", "O", "O", "O", "O", "O", "O", "O", "Ga", "Ga", "Ga", "Ga", "O", "O", "O", "O", "Ga", "Ga", "Ga", "Ga", "O", "O", "O", "O", "O", "O", "O", "O", "Ga", "Ga", "Ga", "Ga", "O", "O", "O", "O", "Ga", "Ga", "Ga", "Ga", "O", "O", "O", "O", "O", "O", "O", "O", "Ga", "Ga", "Ga", "Ga", "O", "O", "O", "O", "Ga", "Ga", "Ga", "Ga", "O", "O", "O", "O", "O", "O", "O", "O", "Ga", "Ga", "Ga", "Ga", "O", "O", "O", "O", "Ga", "Ga", "Ga", "Ga", "O", "O", "O", "O", "O", "O", "O", "O", "Ga", "Ga", "Ga", "Ga", "O", "O", "O", "O", "Ga", "Ga", "Ga", "Ga", "O", "O", "O", "O", "Sn", "Sn", "Sn", "Sn", "Ag", "Ag", "Sn", "Ag", "Ag", "Ag", "Ag", "Ag", "Ag", "Ag", "Ag", "Ag", "Ag", "Sn", "Sn", "Sn", "Sn", "Ag", "Ag", "Ag", "Ag", "Ag", "Ag", "Ag", "Ag", "Ag", "Ag", "Ag", "Ag", "Sn", "Sn", "Sn", "Sn", "Ag", "Ag", "Ag", "Ag"], "cartesian_positions_angstrom": [[-0.576, 4.832, -15.13], [-4.516, 7.992, -14.743], [3.19, 5.788, -14.29], [-0.677, 8.976, -14.216], [-2.463, 2.304, -14.1], [-5.997, 5.641, -13.954], [-2.307, 6.87, -13.424], [1.609, 3.757, -12.962], [-3.15, 9.678, -12.833], [0.447, 6.536, -12.79], [-1.091, 4.14, -12.558], [-3.727, 4.804, -12.114], [0.009, 1.024, -12.025], [-3.132, 6.299, -10.699], [0.068, 6.345, -10.735], [3.189, 6.332, -10.665], [-6.198, 6.325, -10.661], [1.532, 3.453, -10.343], [-3.044, 9.513, -10.198], [-1.567, 3.4, -10.212], [-0.001, 9.486, -10.105], [0.003, 2.363, -10.009], [-1.522, 8.487, -9.86], [-4.597, 8.547, -9.836], [1.533, 8.481, -9.769], [-1.533, 6.584, -9.595], [-4.613, 6.652, -9.525], [1.571, 6.588, -9.548], [0.005, 0.423, -9.291], [1.541, 4.712, -8.906], [-1.522, 4.718, -8.86], [-4.598, 4.714, -8.777], [-3.033, 10.772, -8.773], [-3.05, 6.764, -8.123], [0.005, 6.741, -8.124], [-6.083, 6.762, -8.056], [3.042, 6.744, -8.049], [-0.01, 4.879, -7.462], [-3.053, 4.889, -7.432], [3.034, 4.823, -7.415], [-1.504, 10.956, -7.385], [-0.009, 2.955, -7.163], [-1.509, 9.057, -7.066], [-3.053, 2.972, -7.074], [-4.554, 9.067, -7.067], [0.007, 8.058, -6.809], [-3.033, 8.069, -6.802], [-6.086, 8.118, -6.782], [-1.533, 1.995, -6.788], [-3.038, 11.332, -6.251], [-4.556, 5.238, -6.24], [1.509, 5.176, -6.276], [-1.521, 5.204, -6.268], [0.006, 7.61, -5.024], [-1.517, 1.502, -5.024], [-3.038, 7.619, -5.02], [-6.085, 7.634, -5.018], [-3.038, 10.878, -4.484], [-4.557, 4.751, -4.484], [1.519, 4.751, -4.484], [-1.519, 4.751, -4.484], [0.0, 3.757, -4.196], [-4.557, 9.885, -4.196], [-3.038, 3.757, -4.196], [-1.519, 9.885, -4.196], [0.0, 1.848, -3.866], [-4.557, 7.976, -3.866], [1.519, 7.976, -3.866], [-1.519, 7.976, -3.866], [-3.038, 12.213, -3.178], [-4.557, 6.085, -3.178], [1.519, 6.085, -3.178], [-1.519, 6.085, -3.178], [0.0, 8.141, -2.462], [-1.519, 2.013, -2.462], [-3.038, 8.141, -2.462], [-6.076, 8.141, -2.462], [0.0, 6.251, -1.775], [3.038, 6.251, -1.775], [-3.038, 6.251, -1.775], [-6.076, 6.251, -1.775], [0.0, 4.341, -1.445], [3.038, 4.341, -1.445], [-3.038, 4.341, -1.445], [-1.519, 10.469, -1.445], [0.0, 9.476, -1.156], [-1.519, 3.348, -1.156], [-3.038, 9.476, -1.156], [1.519, 3.348, -1.156], [0.0, 0.476, -0.616], [-4.557, 6.604, -0.616], [1.519, 6.604, -0.616], [-1.519, 6.604, -0.616], [0.0, 9.008, 0.616], [-1.519, 2.88, 0.616], [-3.038, 9.008, 0.616], [1.519, 2.88, 0.616], [0.0, 0.008, 1.156], [-4.557, 6.136, 1.156], [1.519, 6.136, 1.156], [-1.519, 6.136, 1.156], [0.0, 5.143, 1.445], [3.038, 5.143, 1.445], [-3.038, 5.143, 1.445], [-6.076, 5.143, 1.445], [0.0, 3.233, 1.775], [-4.557, 9.361, 1.775], [-3.038, 3.233, 1.775], [-1.519, 9.361, 1.775], [0.0, 1.343, 2.462], [-4.557, 7.471, 2.462], [1.519, 7.471, 2.462], [-1.519, 7.471, 2.462], [0.0, 9.527, 3.178], [-1.519, 3.399, 3.178], [-3.038, 9.527, 3.178], [1.519, 3.399, 3.178], [0.0, 7.636, 3.866], [-1.519, 1.509, 3.866], [-3.038, 7.636, 3.866], [-6.076, 7.636, 3.866], [0.0, 5.727, 4.196], [3.038, 5.727, 4.196], [-3.038, 5.727, 4.196], [-6.076, 5.727, 4.196], [-4.557, 4.734, 4.484], [-1.519, 4.734, 4.484], [-3.038, 10.861, 4.484], [1.519, 4.734, 4.484], [0.003, 1.853, 5.022], [-4.557, 7.991, 5.021], [1.52, 7.982, 5.021], [-1.518, 7.993, 5.02], [-4.546, 4.262, 6.255], [-1.512, 4.244, 6.242], [-3.032, 10.407, 6.264], [1.522, 4.279, 6.265], [0.011, 1.366, 6.789], [-4.545, 7.512, 6.792], [1.521, 7.502, 6.791], [-1.512, 7.522, 6.793], [-3.027, 6.52, 7.069], [3.043, 6.52, 7.087], [-6.06, 6.517, 7.088], [-0.0, 6.522, 7.084], [0.0, 4.614, 7.42], [-3.022, 4.607, 7.412], [3.041, 4.625, 7.433], [-1.502, 10.741, 7.424], [-4.558, 8.859, 8.083], [0.013, 2.701, 8.088], [-1.5, 8.858, 8.09], [-3.028, 2.702, 8.094], [-1.491, 4.76, 8.77], [-4.526, 4.773, 8.829], [-3.029, 10.903, 8.843], [1.513, 4.771, 8.867], [-1.5, 2.816, 9.453], [1.535, 2.869, 9.476], [-3.016, 9.02, 9.475], [0.04, 9.007, 9.528], [-3.03, 7.134, 9.785], [-6.064, 7.078, 9.848], [3.039, 7.043, 9.849], [-0.006, 7.1, 9.866], [-1.523, 6.097, 10.113], [-4.524, 6.096, 10.18], [1.505, 6.078, 10.258], [-3.026, 12.18, 10.239], [-1.494, 9.332, 10.652], [0.01, 3.108, 10.676], [-4.544, 9.3, 10.667], [-2.961, 3.164, 10.658], [-2.52, 4.65, 12.069], [0.155, 2.111, 12.487], [-4.449, 8.544, 12.594], [-1.623, 9.234, 12.705], [-4.959, 5.744, 12.73], [-3.27, 11.58, 12.821], [1.254, 5.986, 12.95], [0.924, 8.843, 13.75], [-0.613, 4.116, 14.22], [-1.147, 6.939, 14.381], [2.508, 4.124, 14.683], [-1.548, 1.256, 14.73], [-6.009, 4.972, 15.194], [-3.101, 5.03, 15.291], [1.1, 1.705, 15.528], [-2.933, 8.864, 16.247], [0.912, 5.913, 16.233], [3.857, 5.631, 16.742], [-0.026, 8.732, 16.486], [-4.537, 6.661, 17.168], [-0.764, 3.527, 16.994], [2.136, 3.436, 17.535], [-1.646, 6.464, 17.302], [-1.57, 10.583, 18.293], [2.228, 7.571, 18.254], [0.573, 1.256, 18.679], [-3.209, 4.265, 18.456], [-3.265, 8.394, 19.193], [0.526, 5.315, 19.06], [3.461, 5.153, 19.582], [-0.372, 8.115, 19.35], [-4.841, 6.227, 20.308], [-0.994, 3.15, 20.328], [1.856, 3.019, 20.702], [-1.948, 5.953, 20.547], [-1.956, 10.131, 21.169], [1.829, 7.018, 21.152], [0.197, 0.737, 21.541], [-3.631, 3.728, 21.247], [-3.554, 7.845, 22.341], [0.163, 4.931, 22.422]]}}, {"contact_face": "(001)", "contact_strains_percent": [1.7, -4.9], "area_angstrom2": 55.9, "formula": "Ag25Ga48O72Sn13", "electron_barrier_eV": 1.16, "hole_barrier_eV": 3.03, "interface_energy_J_per_m2": 1.37, "k_mesh": [4, 4, 1], "largest_force_eV_per_angstrom": 0.116, "relaxation_settled": true, "thickest_mixed_layer_angstrom": 0.0, "contact_atoms": 38, "contact_atoms_over_3.6_angstrom_from_the_semiconductors": 31, "structure_from_the_learned_potential": {"lattice_angstrom": [[4.557, 6.128, 0.0], [-4.557, 6.128, 0.0], [2.295, 2.176, 37.073]], "species": ["Ag", "Ag", "Ag", "Ag", "Ag", "Ag", "Sn", "Sn", "Ag", "Sn", "Sn", "O", "O", "O", "Ga", "Ga", "Ga", "O", "O", "O", "Ga", "Ga", "Ga", "O", "O", "O", "O", "O", "O", "Ga", "Ga", "Ga", "O", "O", "O", "Ga", "Ga", "Ga", "O", "O", "O", "O", "O", "O", "Ga", "Ga", "Ga", "O", "O", "O", "Ga", "Ga", "Ga", "O", "O", "O", "O", "O", "O", "Ga", "Ga", "Ga", "O", "O", "O", "Ga", "Ga", "Ga", "O", "O", "O", "O", "O", "O", "Ga", "Ga", "Ga", "O", "O", "O", "Ga", "Ga", "Ga", "O", "O", "O", "O", "O", "O", "Ga", "Ga", "Ga", "O", "O", "O", "Ga", "Ga", "Ga", "O", "O", "O", "O", "O", "O", "Ga", "Ga", "Ga", "O", "O", "O", "Ga", "Ga", "Ga", "O", "O", "O", "O", "O", "O", "Ga", "Ga", "Ga", "O", "O", "O", "Ga", "Ga", "Ga", "O", "O", "O", "Sn", "Sn", "Sn", "Sn", "Sn", "Ag", "Ag", "Ag", "Ag", "Ag", "Ag", "Ag", "Ag", "Ag", "Ag", "Ag", "Ag", "Sn", "Sn", "Sn", "Sn", "Ag", "Ag", "Ag", "Ag", "Ag", "Ag"], "cartesian_positions_angstrom": [[-0.55, 9.332, -14.855], [-0.571, 6.412, -14.725], [-0.24, 2.817, -14.759], [4.171, 6.085, -14.449], [1.654, 4.777, -14.219], [-2.565, 4.59, -14.02], [1.906, 7.836, -14.054], [-3.016, 7.164, -12.653], [-0.318, 8.004, -12.424], [-0.23, 4.689, -12.148], [3.284, 4.776, -12.061], [-0.021, 6.308, -10.764], [-3.057, 6.238, -10.729], [3.054, 6.319, -10.705], [1.526, 3.347, -10.165], [-1.472, 3.362, -10.181], [-0.026, 9.507, -10.1], [1.528, 8.523, -10.011], [-1.528, 8.438, -9.813], [0.023, 2.323, -9.827], [1.521, 6.588, -9.546], [-1.543, 6.543, -9.505], [0.008, 0.445, -9.499], [1.515, 4.697, -8.851], [-1.519, 4.68, -8.836], [-0.002, 10.825, -8.802], [0.014, 6.752, -8.144], [3.022, 6.756, -8.125], [-3.036, 6.729, -8.102], [0.008, 4.848, -7.421], [3.029, 4.861, -7.403], [-3.039, 4.851, -7.39], [1.515, 9.061, -7.154], [-1.519, 9.072, -7.108], [0.002, 2.94, -7.108], [-0.002, 8.071, -6.803], [-3.037, 8.077, -6.798], [3.037, 8.08, -6.8], [-1.511, 5.212, -6.269], [-0.005, 11.348, -6.26], [1.515, 5.221, -6.267], [3.036, 7.611, -5.035], [0.001, 7.607, -5.037], [-3.038, 7.603, -5.032], [-1.519, 4.751, -4.484], [0.0, 10.878, -4.484], [1.519, 4.751, -4.484], [-1.519, 9.885, -4.196], [0.0, 3.757, -4.196], [1.519, 9.885, -4.196], [-1.519, 7.976, -3.866], [0.0, 1.848, -3.866], [1.519, 7.976, -3.866], [-1.519, 6.085, -3.178], [0.0, 12.213, -3.178], [1.519, 6.085, -3.178], [3.038, 8.141, -2.462], [0.0, 8.141, -2.462], [-3.038, 8.141, -2.462], [3.038, 6.251, -1.775], [0.0, 6.251, -1.775], [-3.038, 6.251, -1.775], [3.038, 4.341, -1.445], [0.0, 4.341, -1.445], [-3.038, 4.341, -1.445], [-1.519, 3.348, -1.156], [0.0, 9.476, -1.156], [1.519, 3.348, -1.156], [-1.519, 6.604, -0.616], [0.0, 0.476, -0.616], [1.519, 6.604, -0.616], [-1.519, 2.88, 0.616], [0.0, 9.008, 0.616], [1.519, 2.88, 0.616], [-1.519, 6.136, 1.156], [0.0, 0.008, 1.156], [1.519, 6.136, 1.156], [3.038, 5.143, 1.445], [0.0, 5.143, 1.445], [-3.038, 5.143, 1.445], [-1.519, 9.361, 1.775], [0.0, 3.233, 1.775], [1.519, 9.361, 1.775], [-1.519, 7.471, 2.462], [0.0, 1.343, 2.462], [1.519, 7.471, 2.462], [-1.519, 3.399, 3.178], [0.0, 9.527, 3.178], [1.519, 3.399, 3.178], [3.038, 7.636, 3.866], [0.0, 7.636, 3.866], [-3.038, 7.636, 3.866], [3.038, 5.727, 4.196], [0.0, 5.727, 4.196], [-3.038, 5.727, 4.196], [-1.519, 4.734, 4.484], [0.0, 10.861, 4.484], [1.519, 4.734, 4.484], [-1.519, 8.005, 5.031], [0.0, 1.882, 5.029], [1.519, 8.003, 5.032], [-1.518, 4.273, 6.266], [-0.0, 10.395, 6.261], [1.518, 4.276, 6.269], [0.002, 1.415, 6.795], [-1.519, 7.536, 6.797], [1.521, 7.532, 6.798], [-3.04, 6.547, 7.109], [3.043, 6.548, 7.116], [-0.001, 6.551, 7.134], [-3.041, 4.63, 7.405], [3.04, 4.633, 7.41], [-0.0, 4.638, 7.418], [1.513, 8.861, 8.113], [-0.003, 2.742, 8.117], [-1.51, 8.864, 8.116], [-0.002, 10.927, 8.816], [-1.52, 4.8, 8.833], [1.516, 4.804, 8.839], [-1.526, 2.907, 9.511], [1.519, 2.925, 9.515], [-0.002, 9.013, 9.514], [-3.032, 7.165, 9.853], [3.034, 7.146, 9.887], [0.004, 7.116, 9.96], [-4.55, 6.162, 10.085], [-1.532, 6.131, 10.15], [1.532, 6.115, 10.196], [1.51, 9.311, 10.681], [-1.515, 9.32, 10.687], [-0.008, 3.176, 10.705], [-3.076, 4.698, 12.075], [3.038, 4.654, 12.144], [-0.047, 4.504, 12.27], [1.823, 7.033, 14.329], [-2.75, 6.955, 14.325], [1.767, 3.782, 14.455], [-2.718, 3.813, 14.619], [-0.484, 8.423, 15.263], [4.057, 5.388, 15.208], [-0.438, 5.475, 15.204], [-0.45, 2.236, 15.293], [1.803, 8.435, 17.072], [1.815, 2.347, 17.035], [1.81, 5.453, 16.977], [-2.754, 5.489, 16.981], [-0.482, 0.82, 17.913], [-0.465, 6.947, 17.926], [-0.464, 10.012, 17.849], [-0.481, 3.906, 17.787], [1.792, 6.972, 19.843], [-2.74, 6.989, 19.747], [1.801, 3.885, 19.635], [-2.762, 3.863, 19.661], [4.099, 5.386, 20.451], [-0.466, 5.4, 20.474], [-0.455, 2.421, 20.499], [-0.539, 8.58, 20.692]]}, "structure_relaxed_in_r2scan": {"lattice_angstrom": [[4.557, 6.128, 0.0], [-4.557, 6.128, 0.0], [2.328, 2.13, 37.113]], "species": ["Ag", "Ag", "Ag", "Ag", "Ag", "Ag", "Sn", "Sn", "Ag", "Sn", "Sn", "O", "O", "O", "Ga", "Ga", "Ga", "O", "O", "O", "Ga", "Ga", "Ga", "O", "O", "O", "O", "O", "O", "Ga", "Ga", "Ga", "O", "O", "O", "Ga", "Ga", "Ga", "O", "O", "O", "O", "O", "O", "Ga", "Ga", "Ga", "O", "O", "O", "Ga", "Ga", "Ga", "O", "O", "O", "O", "O", "O", "Ga", "Ga", "Ga", "O", "O", "O", "Ga", "Ga", "Ga", "O", "O", "O", "O", "O", "O", "Ga", "Ga", "Ga", "O", "O", "O", "Ga", "Ga", "Ga", "O", "O", "O", "O", "O", "O", "Ga", "Ga", "Ga", "O", "O", "O", "Ga", "Ga", "Ga", "O", "O", "O", "O", "O", "O", "Ga", "Ga", "Ga", "O", "O", "O", "Ga", "Ga", "Ga", "O", "O", "O", "O", "O", "O", "Ga", "Ga", "Ga", "O", "O", "O", "Ga", "Ga", "Ga", "O", "O", "O", "Sn", "Sn", "Sn", "Sn", "Sn", "Ag", "Ag", "Ag", "Ag", "Ag", "Ag", "Ag", "Ag", "Ag", "Ag", "Ag", "Ag", "Sn", "Sn", "Sn", "Sn", "Ag", "Ag", "Ag", "Ag", "Ag", "Ag"], "cartesian_positions_angstrom": [[-0.588, 9.346, -14.887], [-0.57, 6.451, -14.764], [-0.224, 2.814, -14.788], [4.146, 6.108, -14.431], [1.639, 4.794, -14.255], [-2.566, 4.612, -14.042], [1.876, 7.893, -14.085], [-2.991, 7.142, -12.694], [-0.332, 8.004, -12.446], [-0.216, 4.656, -12.164], [3.211, 4.737, -12.045], [-0.009, 6.287, -10.755], [-3.052, 6.246, -10.729], [3.055, 6.306, -10.694], [1.531, 3.365, -10.151], [-1.462, 3.365, -10.186], [-0.024, 9.509, -10.125], [1.535, 8.524, -9.985], [-1.527, 8.44, -9.776], [0.031, 2.326, -9.797], [1.524, 6.594, -9.545], [-1.541, 6.547, -9.519], [0.016, 0.445, -9.509], [1.519, 4.7, -8.803], [-1.517, 4.683, -8.816], [0.007, 10.82, -8.787], [0.017, 6.759, -8.136], [3.028, 6.762, -8.113], [-3.034, 6.731, -8.091], [0.009, 4.862, -7.424], [3.032, 4.873, -7.409], [-3.036, 4.858, -7.403], [1.518, 9.071, -7.119], [-1.519, 9.085, -7.073], [0.004, 2.953, -7.076], [-0.002, 8.081, -6.81], [-3.036, 8.082, -6.802], [3.041, 8.088, -6.803], [-1.511, 5.216, -6.257], [-0.002, 11.351, -6.25], [1.517, 5.23, -6.25], [3.037, 7.628, -5.025], [0.001, 7.626, -5.029], [-3.038, 7.621, -5.023], [-1.519, 4.751, -4.484], [0.0, 10.878, -4.484], [1.519, 4.751, -4.484], [-1.519, 9.885, -4.196], [0.0, 3.757, -4.196], [1.519, 9.885, -4.196], [-1.519, 7.976, -3.866], [0.0, 1.848, -3.866], [1.519, 7.976, -3.866], [-1.519, 6.085, -3.178], [0.0, 12.213, -3.178], [1.519, 6.085, -3.178], [3.038, 8.141, -2.462], [0.0, 8.141, -2.462], [-3.038, 8.141, -2.462], [3.038, 6.251, -1.775], [0.0, 6.251, -1.775], [-3.038, 6.251, -1.775], [3.038, 4.341, -1.445], [0.0, 4.341, -1.445], [-3.038, 4.341, -1.445], [-1.519, 3.348, -1.156], [0.0, 9.476, -1.156], [1.519, 3.348, -1.156], [-1.519, 6.604, -0.616], [0.0, 0.476, -0.616], [1.519, 6.604, -0.616], [-1.519, 2.88, 0.616], [0.0, 9.008, 0.616], [1.519, 2.88, 0.616], [-1.519, 6.136, 1.156], [0.0, 0.008, 1.156], [1.519, 6.136, 1.156], [3.038, 5.143, 1.445], [0.0, 5.143, 1.445], [-3.038, 5.143, 1.445], [-1.519, 9.361, 1.775], [0.0, 3.233, 1.775], [1.519, 9.361, 1.775], [-1.519, 7.471, 2.462], [0.0, 1.343, 2.462], [1.519, 7.471, 2.462], [-1.519, 3.399, 3.178], [0.0, 9.527, 3.178], [1.519, 3.399, 3.178], [3.038, 7.636, 3.866], [0.0, 7.636, 3.866], [-3.038, 7.636, 3.866], [3.038, 5.727, 4.196], [0.0, 5.727, 4.196], [-3.038, 5.727, 4.196], [-1.519, 4.734, 4.484], [0.0, 10.861, 4.484], [1.519, 4.734, 4.484], [-1.52, 7.987, 5.022], [-0.002, 1.868, 5.018], [1.516, 7.984, 5.024], [-1.528, 4.269, 6.256], [-0.008, 10.388, 6.25], [1.512, 4.271, 6.258], [-0.008, 1.407, 6.793], [-1.529, 7.523, 6.797], [1.513, 7.519, 6.801], [-3.051, 6.534, 7.075], [3.036, 6.535, 7.085], [-0.01, 6.541, 7.115], [-3.053, 4.62, 7.413], [3.032, 4.621, 7.418], [-0.01, 4.631, 7.425], [1.489, 8.849, 8.107], [-0.019, 2.74, 8.098], [-1.515, 8.85, 8.103], [-0.019, 10.923, 8.793], [-1.538, 4.798, 8.81], [1.501, 4.8, 8.814], [-1.555, 2.908, 9.503], [1.5, 2.918, 9.496], [-0.022, 8.982, 9.525], [-3.059, 7.165, 9.806], [3.011, 7.153, 9.847], [-0.017, 7.073, 9.994], [-4.578, 6.163, 10.078], [-1.574, 6.109, 10.186], [1.529, 6.084, 10.238], [1.483, 9.324, 10.672], [-1.543, 9.304, 10.668], [-0.031, 3.176, 10.687], [-3.07, 4.747, 12.053], [2.942, 4.651, 12.11], [-0.143, 4.157, 12.488], [1.854, 7.041, 14.406], [-2.667, 6.943, 14.408], [1.915, 3.791, 14.515], [-2.686, 3.837, 14.602], [-0.416, 8.41, 15.326], [4.126, 5.468, 15.303], [-0.378, 5.477, 15.316], [-0.391, 2.267, 15.234], [1.857, 8.452, 17.069], [1.85, 2.348, 17.048], [1.865, 5.477, 17.023], [-2.708, 5.505, 17.041], [-0.44, 0.873, 17.924], [-0.41, 6.954, 17.967], [-0.425, 10.017, 17.818], [-0.44, 3.916, 17.78], [1.803, 6.949, 19.9], [-2.675, 6.979, 19.798], [1.84, 3.882, 19.636], [-2.729, 3.83, 19.672], [4.127, 5.411, 20.411], [-0.432, 5.374, 20.517], [-0.404, 2.4, 20.542], [-0.524, 8.611, 20.718]]}}], "notes_on_the_results": {"notes": ["the valence edge is the highest level on the k-mesh, without spin–orbit coupling, so the gap and the hole barrier may be a little over this method's converged values"]}, "run_times": ["structure search with the learned potential PET-MAD, 3 runs (158 to 215 atoms): 897 to 997 s each on 16 vCPUs (AMD EPYC).", "r²SCAN relaxation, 3 runs (158 to 215 atoms): 269 to 625 s each on 16 vCPUs (Intel Xeon).", "r²SCAN single point (215 atoms): 629 s on 60 vCPUs (Intel Xeon).", "r²SCAN single point (214 atoms): 192 s on 60 vCPUs (Intel Xeon).", "r²SCAN single point (158 atoms): 311 s on 16 vCPUs (Intel Xeon)."]}